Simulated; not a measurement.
{"formula": "Li2PO2N", "space_group": "Cmc2_1", "property": "phonon spectrum", "method": {"name": "harmonic phonons by finite displacements in r²SCAN", "program": "The DFT code for the forces and phonopy 4.13 for the interpolation, with our own scripts for the force constants and sums", "known_error": "In our tests of r²SCAN on insulators without moments, the highest optical frequency at Γ, without any longitudinal shift, was typically 1.3% from the measured one (91 crystals) and the entropy at 298 K 1.2% (62), with nine in ten within about 6 and 4%, but one soft polar mode was 30% too low."}, "notes": ["The force constants are from frozen waves at 8 distinct wavevectors, on a superlattice that is at least 10 Å across.", "The LO–TO splitting is from Born charges and ε∞ found by perturbation theory with r²SCAN.", "The optical frequencies at Γ are without the shift of the longitudinal modes.", "The sums over the modes are given whether or not the crystal survives to each temperature, and leave out anharmonicity and thermal expansion.", "An instability between the calculated wavevectors could be missed, as could a weak one to a uniform strain.", "The Debye temperature is that of a Debye spectrum with the same mean frequency, and can lie far from the usual one, which rests on the sound waves.", "The dispersion's lines are in the reciprocal axes of the conventional cell, and run from Γ up to the wave that doubles the primitive cell. A point with * is interpolated, which is least sure for the lowest branches, and can make a real mode imaginary. At ζ = 0 the longitudinal modes have their shift for that direction.", "Wavevectors q are in the reciprocal axes of the conventional cell.", "The remaining notes are on the crystal's structure and ground state.", "The gap in r²SCAN is typically 20 to 30% too narrow, by our tests."], "values": {"has_imaginary_modes": false, "highest_frequency_cm-1": 1188, "optical_frequencies_at_gamma_cm-1": [203, 253, 260, 262, 342, 348, 362, 367, 391, 397, 403, 420, 432, 445, 453, 453, 456, 481, 486, 502, 517, 527, 592, 605, 668, 688, 849, 928, 1006, 1007, 1015, 1046, 1107], "highest_longitudinal_frequency_at_gamma_cm-1": 1188, "frequencies_at_zone_boundary_cm-1": {"q = (1, 0, 0)": [115, 129, 129, 197, 231, 269, 290, 303, 324, 333, 363, 374, 395, 414, 430, 430, 433, 441, 452, 480, 483, 500, 512, 521, 525, 623, 637, 663, 708, 852, 936, 995, 1039, 1047, 1112, 1114], "q = (0, 0, 1/2)": [133, 133, 170, 170, 178, 178, 270, 270, 355, 355, 377, 377, 422, 422, 439, 439, 450, 450, 478, 478, 487, 487, 556, 556, 583, 583, 583, 583, 807, 807, 990, 990, 1007, 1007, 1144, 1144], "q = (1/2, 1/2, 0)": [135, 151, 177, 195, 206, 235, 263, 286, 331, 358, 380, 381, 383, 413, 414, 428, 433, 454, 456, 468, 475, 498, 513, 524, 554, 600, 630, 666, 701, 861, 954, 1019, 1026, 1046, 1064, 1157], "q = (1, 0, 1/2)": [160, 160, 199, 199, 201, 201, 280, 280, 333, 333, 361, 361, 397, 397, 433, 433, 434, 434, 459, 459, 480, 480, 556, 556, 604, 604, 609, 609, 795, 795, 994, 994, 1047, 1047, 1121, 1121], "q = (1/2, 1/2, 1/2)": [171, 171, 177, 177, 212, 212, 298, 298, 329, 329, 362, 362, 384, 384, 426, 426, 448, 448, 466, 466, 503, 503, 543, 543, 576, 576, 608, 608, 801, 801, 1003, 1003, 1033, 1033, 1124, 1124]}, "dispersion_cm-1": {"(ζ, 0, 0)": {"ζ = 0": [0, 0, 0, 203, 253, 261, 262, 342, 348, 362, 367, 391, 397, 403, 420, 432, 453, 453, 456, 480, 486, 502, 517, 527, 549, 592, 629, 668, 688, 849, 928, 1006, 1015, 1046, 1107, 1127], "ζ = 1/2*": [70, 84, 142, 191, 242, 261, 274, 303, 337, 362, 367, 382, 387, 394, 431, 435, 437, 450, 472, 475, 483, 505, 511, 522, 529, 617, 633, 667, 699, 850, 931, 1003, 1025, 1046, 1110, 1122], "ζ = 1": [115, 129, 129, 197, 231, 269, 290, 303, 324, 333, 363, 374, 395, 414, 430, 430, 433, 441, 452, 480, 483, 500, 512, 521, 525, 623, 637, 663, 708, 852, 936, 995, 1039, 1047, 1112, 1114]}, "(0, ζ, 0)": {"ζ = 0": [0, 0, 0, 203, 253, 260, 262, 342, 348, 362, 367, 391, 397, 403, 420, 432, 445, 453, 456, 481, 486, 498, 502, 517, 577, 592, 605, 670, 688, 869, 991, 1006, 1007, 1015, 1046, 1187], "ζ = 1/2*": [113, 154, 165, 195, 218, 241, 270, 277, 323, 362, 381, 388, 406, 410, 414, 422, 429, 438, 454, 462, 495, 497, 511, 512, 558, 600, 629, 665, 701, 862, 967, 997, 1038, 1047, 1059, 1160], "ζ = 1": [115, 129, 129, 197, 231, 269, 290, 303, 324, 333, 363, 374, 395, 414, 430, 430, 433, 441, 452, 480, 483, 500, 512, 521, 525, 623, 637, 663, 708, 852, 936, 995, 1039, 1047, 1112, 1114]}, "(0, 0, ζ)": {"ζ = 0": [0, 0, 0, 203, 254, 260, 262, 342, 362, 367, 386, 391, 397, 403, 420, 432, 445, 453, 454, 473, 481, 502, 517, 517, 527, 605, 615, 668, 749, 849, 928, 1006, 1007, 1018, 1107, 1188], "ζ = 1/4*": [76, 95, 155, 180, 211, 223, 251, 320, 347, 355, 368, 408, 411, 412, 419, 424, 451, 461, 473, 479, 480, 492, 528, 543, 549, 601, 602, 626, 772, 837, 953, 1006, 1008, 1010, 1117, 1179], "ζ = 1/2": [133, 133, 170, 170, 178, 178, 270, 270, 355, 355, 377, 377, 422, 422, 439, 439, 450, 450, 478, 478, 487, 487, 556, 556, 583, 583, 583, 583, 807, 807, 990, 990, 1007, 1007, 1144, 1144]}}, "density_of_states": {"bin_width_cm-1": 100, "percent_of_modes": [1, 10, 10, 15, 25, 11, 6, 3, 3, 3, 9, 5]}, "mean_frequency_cm-1": 524, "mean_frequency_by_element_cm-1": {"Li": 421, "P": 617, "O": 506, "N": 672}, "debye_temperature_of_the_mean_frequency_K": 1005, "widest_gap_cm-1": 59, "branch_groups": [{"branches": 28, "range_cm-1": [0, 670], "kinetic_energy_percent": {"Li": 43, "O": 33, "P": 13, "N": 12}}, {"branches": 2, "range_cm-1": [688, 869], "kinetic_energy_percent": {"N": 45, "P": 30, "O": 23}}, {"branches": 6, "range_cm-1": [928, 1188], "kinetic_energy_percent": {"O": 39, "P": 31, "N": 29}}], "zero_point_energy_meV_per_atom": 97.4, "vibrational_free_energy_meV_per_atom": {"50 K": 97, "100 K": 97, "200 K": 93, "298 K": 83, "600 K": 24, "1000 K": -105}, "vibrational_entropy_J_per_K_mol_atoms": {"50 K": 0.3, "100 K": 1.7, "200 K": 6.7, "298 K": 11.9, "600 K": 25.0, "1000 K": 36.6}, "isochoric_heat_capacity_J_per_K_mol_atoms": {"50 K": 0.9, "100 K": 3.9, "200 K": 10.9, "298 K": 15.5, "600 K": 21.4, "1000 K": 23.5}, "isochoric_specific_heat_at_298_K_J_per_g_K": 1.02, "mean_on_site_force_constant_N_per_m": {"Li": 77, "P": 911, "O": 325, "N": 463}, "rms_displacement_along_one_axis_at_298_K_Å": {"Li": 0.102, "P": 0.06, "O": 0.081, "N": 0.075}, "rms_displacement_along_one_axis_at_0_K_Å": {"Li": 0.08, "P": 0.038, "O": 0.056, "N": 0.052}, "rms_displacement_by_axis_at_298_K_Å": {"Li": {"a": 0.099, "b": 0.097, "c": 0.108}, "P": {"a": 0.065, "b": 0.06, "c": 0.056}, "O": {"a": 0.077, "b": 0.081, "c": 0.085}, "N": {"a": 0.093, "b": 0.067, "c": 0.059}}}, "structure": {"cell": {"a": 9.012, "b": 5.384, "c": 4.701}, "sites": [["Li", "8b", 0.1663, 0.1585, 0], ["P", "4a", 0, 0.3448, 0.498], ["O", "8b", 0.1397, 0.1931, 0.4158], ["N", "4a", 0, 0.385, 0.8423]], "relaxed_in": "r²SCAN", "starting_structure": "a calculated one from the Materials Project"}, "ground_state": {"method": "r²SCAN", "program": "dft", "energy_above_hull_meV_per_atom": 0, "magnetic_order": "none"}, "notes_on_the_results": {"notes": ["The zone's boundary is listed only where a wave doubles the cell. The softest mode there has 40% of its kinetic energy on P, 33% on O and 18% on N, and moves the atoms mostly along b."]}, "run_times": {"this_property": ["r²SCAN single point, 21 runs (12 atoms, 128 k-points): 10 to 16 s each on 4 vCPUs (AMD EPYC), summing to 4.3 min.", "r²SCAN single point, 104 runs: from 5 s (24 atoms, 64 k-points) to 38 s (48 atoms, 32 k-points) on 16 vCPUs, summing to 19 min.", "r²SCAN DFPT permittivity and Born charges with their ground state (12 atoms, 96 k-points, further k-points of its own for the field's response): 7 s on 16 vCPUs (AMD EPYC).", "phonopy, phonon spectrum and thermal properties from given force constants (12 atoms): 3 s on 4 vCPUs (AMD EPYC).", "phonopy, phonon density of states from given force constants (12 atoms): 2 s on 4 vCPUs (AMD EPYC).", "phonopy, phonon dispersion from given force constants (12 atoms): 2 s on 4 vCPUs (AMD EPYC).", "Together these used 5.5 vCPU-hours."]}}